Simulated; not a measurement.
{"formula": "C4H6F4O2", "space_group": "P2_1/c", "property": "band gap", "method": {"name": "HSE06, without phonons or spin–orbit coupling, but for the values that name the coupling", "program": "dft", "known_error": "In our tests on crystals of molecules or rare-gas atoms, HSE06's gap was 2 to 4.6 eV narrower than our G₀W₀'s and 3.8 narrower than one measured band gap, though 0.3 above one edge of absorption."}, "notes": ["Coordinates of k are in the reciprocal axes of the conventional cell."], "structure": {"cell": {"a": 5.25, "b": 8.465, "c": 12.267, "beta": 99.87}, "sites": [["C", "4e", 0.0509, 0.2421, 0.0412], ["C", "4e", 0.2372, 0.738, 0.9969], ["C", "4e", 0.3295, 0.6305, 0.6925], ["C", "4e", 0.336, 0.7229, 0.1221], ["H", "4e", 0.0025, 0.6345, 0.7492], ["H", "4e", 0.077, 0.1253, 0.1807], ["H", "4e", 0.1172, 0.1367, 0.003], ["H", "4e", 0.1495, 0.1555, 0.5142], ["H", "4e", 0.429, 0.6611, 0.7754], ["H", "4e", 0.4398, 0.5377, 0.6599], ["O", "4e", 0.0748, 0.5767, 0.6918], ["O", "4e", 0.1046, 0.2349, 0.158], ["F", "4e", 0.1977, 0.6035, 0.1599], ["F", "4e", 0.3159, 0.606, 0.9481], ["F", "4e", 0.3668, 0.6376, 0.4596], ["F", "4e", 0.4133, 0.1741, 0.365]], "relaxed_in": "r²SCAN+rVV10", "starting_structure": "a measured one from the Crystallography Open Database"}, "values": {"band_gap_eV": 7.93, "gap_type": "direct", "valence_top_at": "zone-boundary point k = (0.5, 0, 0)", "conduction_bottom_at": "zone-boundary point k = (0.5, 0, 0)", "least_direct_gap_eV": 7.93, "band_gap_with_spin_orbit_eV": 7.93}, "ground_state": {"method": "r²SCAN+rVV10", "program": "dft", "energy_above_hull_meV_per_atom": 243, "band_gap_eV": 6.52, "magnetic_order": "none"}, "notes_on_the_results": {"notes": ["The valence bands are as high at a point near k = (0.12, 0, −0.26), to within 0.01 eV.", "Spin–orbit coupling doesn't change the gap in r²SCAN on this structure, and so is taken not to change HSE06's.", "The remaining notes are on the crystal's structure and ground state.", "Its volume ends 7% smaller than in the measured structure from which it began. The calculation leaves out thermal and zero-point expansion."]}, "run_times": {"this_property": ["HSE06 single point with band energies (64 atoms, 18 k-points, bands at 7 k-points): 35 s on 16 vCPUs (AMD EPYC).", "r²SCAN single point, 2 runs (64 atoms): 6 s (20 k-points) and 10 s (72 k-points) on 16 vCPUs (AMD EPYC).", "r²SCAN single point with band energies, 2 runs (64 atoms, 20 k-points): 15 s (bands at 75 k-points) and 24 s (bands at 16 k-points) on 16 vCPUs.", "r²SCAN+SOC single point with band energies (64 atoms, 20 k-points, with a search for the band edges over many further k-points): 19 s on 16 vCPUs (AMD EPYC).", "Together these used 29 vCPU-minutes.", "Of these, the runs added for a study of the band edges with spin–orbit coupling (methods run: r²SCAN, r²SCAN+SOC) used 20 vCPU-minutes.", "A calculation may also rest on runs that weren't added for it."]}}